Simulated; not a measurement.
{"formula": "CsNa2AuO2", "space_group": "Pnnm", "property": "Mössbauer parameters", "of": {"nucleus": "197Au"}, "method": {"name": "r²SCAN", "program": "dft", "known_error": "Those of linear gold(I) were 11 to 38% too small, and those of square-planar gold(III) up to 1.9 mm/s off, most of all where the measured one is near zero."}, "notes": ["Spin–orbit coupling is left out, which can move the gradients at and beside Au. In our tests it moved some heavy elements' by next to nothing, and Bi's in Bi₂Se₃ by over half.", "The line was fitted to shifts from −1.47 to +2.45 mm/s, so one outside that range may be further off.", "The remaining notes are on the crystal's structure and ground state.", "In our tests on compounds of Rh, Ir, Pd, Pt or Au with oxygen or a halogen, the gap in r²SCAN was typically 30 to 50% narrower than HSE06's, which may itself be too wide.", "With spin–orbit coupling a gap in r²SCAN is usually too narrow, so it needn't be nearer the real one than the gap without."], "structure": {"cell": {"a": 5.838, "b": 9.883, "c": 4.143}, "sites": [["Cs", "2a", 0, 0, 0], ["Na", "4g", 0.4665, 0.2217, 0], ["Au", "2c", 0, 0.5, 0], ["O", "4g", 0.1937, 0.6686, 0]], "relaxed_in": "r²SCAN", "starting_structure": "a calculated one, made by putting other elements into a structure from the Materials Project or the Crystallography Open Database and relaxing it with the learned potential PET-OMat"}, "values": {"sites": {"Au": {"isomer_shift_mm_per_s": null, "quadrupole_splitting_mm_per_s": -6.06, "Vzz_1e21_V_per_m2": -57.1, "asymmetry": 0.04, "Vzz_axis": "towards a neighbouring O"}}}, "ground_state": {"method": "r²SCAN", "program": "dft", "energy_above_hull_meV_per_atom": 0, "magnetic_order": "none"}, "notes_on_the_results": {"notes": ["The parameters are for atoms at rest. Velocities are for the γ ray of 77.3 keV. The splitting has the sign of eQVzz, for the ground level's tabulated quadrupole moment Q of +547 mb (Stone, IAEA, INDC(NDS)-0833, 2021).", "At Au the isomer shift comes out as +4.72 mm/s.", "By Löwdin's projections in the DFT code, Au's d orbitals hold 9.47 electrons, and dxy + dx²−y² − (dxz + dyz)/2 − dz² is +0.42, with z along the axis of Vzz. These counts move charge from anions to cations, so they compare only between sites with like neighbours, and to about 0.03 electron. A positive imbalance makes Vzz more positive, but uneven p orbitals, which aren't counted, often outweigh it.", "The isomer shift is against a source in Pt, from the density at the nucleus by a straight line that is fitted to the measured shifts of 12 sites. It misses those by nearly a fifth of their range, so the shift isn't given as a value."]}, "run_times": {"this_property": ["r²SCAN single point with electric field gradients (12 atoms, 168 k-points): 12 s on 4 vCPUs (Intel Xeon).", "r²SCAN single point (12 atoms, 168 k-points): 25 s on 4 vCPUs (Intel Xeon).", "Together these used 2.5 vCPU-minutes."]}}